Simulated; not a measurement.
{"formula": "AgSnSe2", "space_group": "R-3m", "property": "optical response and colour of a metal", "method": {"name": "r²SCAN", "program": "dft", "known_error": "In our tests on 21 metals, its reflectance near 633 nm missed the measured one by 4 percentage points in the median, but by 19 to 28 in copper, TiN and AuAl₂, and in an earlier test by 38 in VN."}, "notes": ["The spectrum is that of independent particles, without local fields or spin–orbit coupling. The free electrons' damping isn't calculated, but taken as 0.1 eV. The transitions between bands are smeared by 0.1 eV, and their lifetimes, which would smooth peaks and dips, are left out.", "A reflectance is a flat surface's at normal incidence, and the colour is that of its mirror reflection in daylight. They and ε are means over polarisations. The film is free-standing and has that mean ε, and the sunlight is AM1.5G. The sphere is far smaller than the wavelength, and a value for a range is a mean over photon energy. The dip is the lowest clear local minimum from 390 to 750 nm, and its place is only rough.", "r²SCAN puts the filled d bands of Ag too high, so any transitions from them begin too low, in a true metal by some tenths of an eV.", "The lowest plasmon is taken as the first energy at which ε₁ rises through zero with an ε₂ under 2, or under 5 if that zero is sharp. The strongest peak of energy loss can lie far higher."], "values": {"unscreened_plasma_energy_of_free_electrons_eV": 4.8, "least_unscreened_plasma_energy_over_polarisations_eV": 4.46, "polarisation_of_plasmon_and_onset": "none, as they are those of the mean ε", "lowest_plasmon_eV": 1.13, "interband_onset_eV": 1.12, "width_of_clear_window_above_plasmon_eV": 0.0, "reflectance_percent": {"450 nm": 36, "550 nm": 47, "633 nm": 49, "650 nm": 48}, "permittivity_at_633_nm": {"ε1": 11, "ε2": 20}, "dip_in_reflectance": {"wavelength_nm": 490, "reflectance_percent": 33}, "interband_ε2": {"0.5 eV": 0.0, "0.75 eV": 0.09, "1 eV": 0.6, "1.25 eV": 1.6, "1.5 eV": 3.9, "2 eV": 20, "3 eV": 12, "5 eV": 7.5}, "colour_CIELAB": {"L*": 73, "a*": 3, "b*": 12, "C*": 13}, "sunlight_absorbed_by_an_opaque_piece_percent": 54, "daylight_through_a_10_nm_film_percent": 30, "width_of_hyperbolic_range_eV": 0.0, "absorption_of_a_small_sphere_in_water_um2_per_um3": {"400 to 700 nm": 12, "700 to 1350 nm": 9.1}, "mean_interband_ε2_from_800_to_2500_nm": 1.2}, "structure": {"cell": {"a": 4.029, "c": 19.675}, "sites": [["Ag", "3a", 0, 0, 0], ["Sn", "3b", 0, 0, 0.5], ["Se", "6c", 0, 0, 0.2519]], "relaxed_in": "r²SCAN", "starting_structure": "a calculated one from the Materials Project"}, "ground_state": {"method": "r²SCAN", "program": "dft", "energy_above_hull_meV_per_atom": 0, "magnetic_order": "none"}, "notes_on_the_results": {"notes": ["The free electrons' plasma energy is 4.80 eV (5.0 across c and 4.5 along c). With the transitions between bands, the lowest plasmon lies at 1.13 eV, where the mean ε₁ rises through zero and ε₂, with the free electrons' part, is 2.6. With such a loss a zero counts only if its width is under a fifth of its energy, and this one's width is 0.13 eV, which depends on the assumed damping. By axis, the lowest plasmons are: 1.15 eV across c and 1.08 eV along c.", "Up to 8 eV, the mean ε₂ of the transitions between bands has local peaks of 20 at 2.0 eV and 22 at 3.5 eV. It first reaches 1 at 1.12 eV. It is over 1 at the plasmon, so no clear window, in which it would stay under 1, opens there.", "At 633 nm, depending on the polarisation, it reflects 51% across c and 45% along c, a contrast of 6 points.", "Between 0.5 and 5 eV, a small sphere of it in water absorbs with its most prominent peak at 1.07 eV, where its cross-section for each volume is 32 μm² per μm³ and ε is −3.6 + 2.9i for the polarisation that absorbs most. By 5 eV that cross-section has risen further, to 69. The sphere's plasmon needs ε₁ near −3.5 and a small ε₂.", "From 7.28 eV to 7.37 eV, ε₁ is negative for one polarisation and positive for another, and that is the widest of several such stretches. But to count as hyperbolic it has to be larger in size than ε₂ in both, and no such range is 0.05 eV wide. Within that stretch it comes nearest at 7.32 eV, where ε is −0.11 + 2.8i across c and 0.10 + 2.5i along c."]}, "run_times": {"this_property": ["r²SCAN single point with independent-particle optics (4 atoms, 864 k-points, 27 empty bands): 4.8 min on 4 vCPUs (AMD EPYC)."]}}